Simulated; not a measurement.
{"formula": "La2CoPt3As4", "space_group": "P-4m2", "property": "plasma frequency and Fermi velocity", "method": {"name": "r²SCAN", "program": "The DFT code and BoltzTraP2 26.3.1", "known_error": "In our tests on 28 metals, its plasma frequencies missed the measured ones by 13% in the median and were mostly too high, most of all in the magnets Fe and FeSn, at 1.7 and 2.6 times the measured."}, "notes": ["BoltzTraP2 interpolated the bands from 660 irreducible k-points. The sums over the Fermi surface are at 300 K, without spin–orbit coupling. The plasma frequency is Drude's, unscreened. All electrons are taken to have one mean free path λ, which isn't calculated. Correlations that make electrons heavier are left out.", "These are the figures of the magnetic order that is given, and can change much with that order.", "The remaining notes are on the crystal's structure and ground state.", "r²SCAN puts the magnetic metals Cr, Fe and Co too low in energy beside many of their compounds, so one that has been made can seem unstable, most of all where that element is among its competing phases.", "r²SCAN can give a metal moments that are too large, or that the real one lacks, and can choose the wrong order."], "caution": "The crystal's structure or ground state is in some doubt; see the notes after the results.", "values": {"plasma_frequency_eV": 3.18, "rms_fermi_velocity_1e5_m_per_s": 5.91, "resistivity_times_mean_free_path_1e-16_ohm_m2": 30.9, "lowest_plasma_frequency_eV": 2.23, "highest_plasma_frequency_eV": 3.56, "resistivity_times_mean_free_path_along_best_axis_1e-16_ohm_m2": 24.6, "resistivity_times_mean_free_path_along_worst_axis_1e-16_ohm_m2": 63.7, "spin_polarisation_of_current_percent": 43}, "structure": {"cell": {"a": 4.417, "c": 9.904}, "sites": [["La", "2g", 0, 0.5, 0.2462], ["Co", "1a", 0, 0, 0], ["Pt", "1b", 0.5, 0.5, 0], ["Pt", "2g", 0, 0.5, 0.6193], ["As", "1c", 0.5, 0.5, 0.5], ["As", "1d", 0, 0, 0.5], ["As", "2g", 0, 0.5, 0.8721]], "relaxed_in": "r²SCAN", "starting_structure": "a calculated one from the Alexandria database"}, "ground_state": {"method": "r²SCAN", "program": "dft", "energy_above_hull_meV_per_atom": 95, "magnetic_order": "ferromagnetic", "kind_of_order_is_decided_in_this_method": false}, "notes_on_the_results": {"notes": ["The plasma frequency is 3.56 eV in the ab plane and 2.23 along c, with a root mean square of 3.18.", "The resistivity times λ is 24.6 × 10⁻¹⁶ Ω m² in the ab plane and 63.7 along c, with a harmonic mean of 30.9.", "The mean plasma frequency is 2.68 eV for the majority spin and 1.70 eV for the minority spin, which add in squares. In these sums the two spins have 0.13 and 0.08 states per eV and atom, with root-mean-square velocities of 6.30 and 5.19 × 10⁵ m/s. With one relaxation time, the current's spin polarisation is 43%, in favour of the majority spin.", "The remaining notes are on the crystal's structure and ground state.", "The magnetic order is undecided, since the lowest states are too close to rank with confidence."]}, "run_times": {"this_property": ["r²SCAN single point with band energies, 7 runs (10 atoms, 512 k-points, spin-polarised): from 40 s (bands at 126 k-points) to 2.4 min (bands at 660 k-points) on 16 vCPUs (Intel Xeon), summing to 9.3 min.", "BoltzTraP2, band interpolation and Boltzmann transport, 4 runs (10 atoms, 9 bands): from 4 s (50 irreducible k-points) to 7 s (660 irreducible k-points) on 4 vCPUs (AMD EPYC), summing to 21 s.", "Together these used 2.5 vCPU-hours."]}}